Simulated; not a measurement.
{"formula": "PtSn", "space_group": "P6_3/mmc", "property": "relaxed structure and ground state", "method": {"name": "optB86b-vdW", "program": "VASP 6.6.1", "in_general": "The crystal is relaxed with density functional theory in VASP, a plane-wave PAW code, using optB86b-vdW, a nonlocal van der Waals functional, with spin. DFT starts from a learned potential's guess (PET-MAD or PET-OMat) where that lies near the starting structure, and from the starting structure too where the guess goes far. A few collinear magnetic orders are tried wherever a moment survives, and the relaxation keeps the starting symmetry unless such an order lowers it. All this is at 0 K, for perfectly ordered crystals, without zero-point energy, spin–orbit coupling or a Hubbard U. VASP gives the energies, forces and stresses, and our own optimiser moves the atoms and the cell, with the stress corrected for the finite cutoff."}, "values": {"volume_Å3_per_atom": 20.45, "density_g_per_cm3": 12.74, "formation_energy_eV_per_atom": -0.563, "band_gap_eV": 0.0, "magnetic_order": "none"}, "structure": {"cell": {"a": 4.15, "c": 5.485}, "sites": [["Pt", "2a", 0, 0, 0], ["Sn", "2c", "1/3", "2/3", 0.25]], "relaxed_in": "optB86b-vdW", "starting_structure": "a measured one from the Crystallography Open Database", "before_relaxation": {"space_group": "P6_3/mmc", "cell": {"a": 4.108, "c": 5.45}, "sites": [["Pt", "2a", 0, 0, 0], ["Sn", "2c", "1/3", "2/3", 0.25]]}}, "measured": ["Measured at an unlisted temperature: a = 4.108 Å and c = 5.450 Å (Durussel et al., Journal of Alloys and Compounds 215, 175, 1994; COD 1539840). The relaxed volume is 2.7% larger."], "notes_on_the_results": {"notes": ["Relaxed PtSn: space group P6_3/mmc, 4 atoms in the primitive cell, 20.45 Å³ per atom, 12.74 g/cm³", "Neighbours: Pt has 2 Pt at 2.74 Å and 6 Sn at 2.76 Å. Sn has 6 Pt at 2.76 Å. The shortest Sn–Sn distance is 3.64 Å.", "Formation energy: −0.563 eV per atom, from fcc Pt (space group Fm-3m) and white Sn (space group I4_1/amd; optB86b-vdW puts this form 23 meV per atom lower than grey Sn).", "Magnetism: no moments. No lower state came from starting with parallel spins.", "Band gap (optB86b-vdW): none, so it is a metal. The density of states at the Fermi level, averaged over about 0.1 eV, is 0.38 per eV per atom."]}, "run_times": {"this_calculation": ["VASP, optB86b-vdW single point, 3 runs (4 atoms, light settings): from 20 s (100 k-points, spin-polarised) to 35 s (384 k-points, spin-polarised) on 16 vCPUs (AMD EPYC), summing to 82 s.", "The learned potential PET-OMat, finite-difference Hessian to precondition DFT's relaxation, 2 runs (4 atoms): 8 to 11 s each on 4 vCPUs (AMD EPYC).", "VASP, optB86b-vdW relaxation, 2 runs (4 atoms): 67 s (294 k-points, 3 steps) and 4.3 min (1,690 k-points, 4 steps) on 16 vCPUs (AMD EPYC).", "VASP, optB86b-vdW single point with band energies (4 atoms, 700 k-points, bands at 146 k-points): 86 s on 16 vCPUs (AMD EPYC).", "Together these used 2.2 vCPU-hours."]}}